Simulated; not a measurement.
{"formula": "Rb2CrBr2Cl2", "space_group": "Cmce", "property": "magnetocrystalline anisotropy and orbital moments", "method": {"name": "r²SCAN with spin–orbit coupling, in the projected form, by second variation, without the spins' canting", "program": "dft", "known_error": "Our tests hardly cover such a crystal, and so don't give its error. r²SCAN has no unique form for spins that can tilt. On 60 random magnets with small cells, in the DFT code but with older PAW data and coarser k-meshes, the spin–orbit part in its multicollinear form, which we trust less, differed from the projected form's by a median of 21%, and had the other sign for 6."}, "notes": ["These values belong to the calculated collinear order, which may well not be the real one, and another order would have others.", "The anisotropy is for 0 K, and includes the dipolar energy. We haven't tested the orbital moments against measurements.", "The remaining notes are on the crystal's structure and ground state.", "In our tests on five chlorides and bromides, the gap in r²SCAN with a U was up to 1.5 eV too narrow.", "r²SCAN+U+rVV10 can choose the wrong magnetic order, or give one to a crystal that really has none."], "caution": "Some of these results are doubtful; see the notes after them.", "structure": {"cell": {"a": 16.485, "b": 7.174, "c": 7.173}, "sites": [["Rb", "8d", 0.3647, 0, 0], ["Cr", "4a", 0, 0, 0], ["Br", "8d", 0.1582, 0, 0], ["Cl", "8f", 0, 0.2352, 0.2352]], "relaxed_in": "r²SCAN+U+rVV10 (U = 1 eV on Cr)", "starting_structure": "a calculated one from the Materials Project"}, "values": {"anisotropy_constant_MJ_per_m3": 0.0001, "anisotropy_energy_meV_per_magnetic_atom": 0.0001, "hard_axis": "a", "direction_is_clear_of_the_known_error": false, "spin_magnetisation_T": 0.22, "orbital_moments_μB": {"spins along c": {"Cr": -0.007, "Br": 0.003}, "spins along b": {"Cr": -0.007, "Br": 0.003}}}, "ground_state": {"method": "r²SCAN+U+rVV10", "program": "dft", "energy_above_hull_meV_per_atom": 0, "magnetic_order": "ferromagnetic", "kind_of_order_is_decided_in_this_method": false}, "notes_on_the_results": {"notes": ["These values may be far off, even in sign, since it is an insulator whose Cr has 4 of one spin's d orbitals, and none of the other's, over 80% full.", "Spin–orbit coupling is added to the collinear state by second variation. In r²SCAN the spin moments within atomic spheres are Cr 3.46 μB. This calculation leaves out the U, so its moments and gap differ from the ground state's. Without spin–orbit coupling, and on a rough k-mesh, the gap is about 0.9 eV.", "The easiest direction comes out as c. Spins along b cost 0.0001 meV per magnetic atom more, and along a, the hardest, 0.1747. The barrier between the first two is K = 0.0001 MJ/m³. K is less than semilocal functionals usually miss by in an insulator, so which direction is easier isn't settled.", "In meV per magnetic atom, the energy along b less that along c is made of +0.0001 from spin–orbit coupling in second variation and +0.0000 from the dipolar fields between the atoms (without a sample's shape). Half the change in each element's spin–orbit energy is Rb +0.0000, Cr +0.0001, Br +0.0000, Cl +0.0000. That splits what two elements cause together equally between them, and would add up to the first part if second order were exact.", "Orbital moments are means over a site's atoms, projected on orthogonalised (Löwdin) atomic orbitals, in second variation, and positive where parallel to the atom's spin.", "The anisotropy field 2|K|/M would be 0.0008 T and the hardness 0.04, but no field, magnetic hardness or energy product is given as a value, since K's sign isn't settled.", "The dipolar part is summed over the spin density of the run without spin–orbit coupling. It leaves out each atom's field on itself, taking an atom to be all the points that lie nearest to it.", "In its projected form, r²SCAN sees the spin density only along the direction that is being tested, so a tilt of the spins away from that direction has no exchange field. Symmetry lets the spins cant when they lie along some of these directions. The projected form leaves out the energy of that canting, which can exceed the whole anisotropy, and reverse its sign. Second variation in the multicollinear form, which includes canting but can also give an ion a false anisotropy, above all one of spin ½, would make the whole energy along b less that along c +0.0001 meV per magnetic atom, in place of +0.0001.", "The finest k-mesh has 288 points, with a smearing of 0.05 eV. The directions are compared by their free energies at that smearing. The PAW data and the cutoff, of 528 eV, are the defaults of the DFT code.", "The remaining notes are on the crystal's structure and ground state.", "An estimate puts this formula's other structure higher. It rests on a stored DFT result in the DFT code's r²SCAN+U, shifted by a fit to the scale of the DFT code's r²SCAN+U+rVV10. Only the shift depends on a structure that a learned potential relaxed.", "The magnetic order is undecided, since the lowest states are too close to rank with confidence.", "The gap depends on the order: in r²SCAN+U+rVV10 and on the same k-points, another state, with opposed spins and no net moment, has a gap that is 0.07 eV wider."]}, "run_times": {"this_property": ["r²SCAN single point (14 atoms, 36 k-points, spin-polarised): 28 s on 4 vCPUs (Intel Xeon).", "NumPy and SciPy, dipolar sum over the spin density: 23 s on 4 vCPUs (Intel Xeon).", "r²SCAN single point with force-theorem magnetic anisotropy, continued from the converged state, 3 runs (14 atoms, 36 k-points, spin-polarised): from 76 s to 4.1 min (288-point k-mesh for the non-self-consistent bands) on 4 vCPUs (Intel Xeon), summing to 8.6 min.", "Together these used 38 vCPU-minutes."]}}